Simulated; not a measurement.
{"fragment": "cyclo[C(CHC)CCHCHCH]", "formula": "C7H4", "face": "Ru(0001)", "about": "Part of a network of reactions for the thermal atomic layer deposition of Ru on itself. The slab was cut from the crystal at rev-vdW-DF2's lattice (a = 2.711, c = 4.276 Å), and is 6.4 Å thick, with its lowest 50% of atoms held. In rev-vdW-DF2's tests of this slab with Cl, CO and an adatom, a finer k-mesh than the energies' moved an energy of adsorption by up to 0.01 eV (0.5%), a wider cell (where the site was the same) by 0.01 eV (0.6%), and more held layers by 0.07 eV (3.3%), where the percentages are of those energies' mean size.", "method": "Plane-wave PAW DFT. rev-vdW-DF2 made the structures and vibrations, from starts that learned potentials proposed, and r²SCAN+rVV10, optB88-vdW and RPBE are single points on those structures. optB88-vdW is close kin to rev-vdW-DF2, so their agreement shows little, and RPBE has no dispersion, so it binds large fragments too weakly. A star marks what is adsorbed. Each fragment is alone in its cell on a clean face, where a film that grows is crowded and rough. Energies are electronic, with no zero-point energy unless they say so. The slab is Ru64, with its lowest 32 atoms held, in a cell of 1.02 nm² by 22.5 Å, with a dipole correction. Its k-mesh is 2×2 shifted for structures and 3×3 shifted for energies, which are extrapolated from a Gaussian smearing of 0.2 eV. Each energy had a search for lower electronic states. rev-vdW-DF2's also tested for a magnet, and the other methods have spin only where it found one. Free molecules and solids were relaxed in rev-vdW-DF2 too, in cells and meshes of their own, and each method has one cutoff for them and the slab. Atoms count as bonded within 1.22 times the sum of their covalent radii plus 0.1 Å, and hollows of different stacking aren't told apart. Wavenumbers are with the slab held still, so by the reduced mass the stretch of a bond to one of its atoms is too low, by up to about half where that atom is much the lighter.", "search": "The learned potential PET-MAD relaxed 112 starts, which were made by docking it at random sites. It then tried 96 changes to the lowest. Another learned potential relaxed 144 more starts. DFT relaxed 5 of the proposed structures.", "known_errors": ["Against 9 binding energies of H, O and small molecules on Ru, Rh and Ir, derived from measurements, the mean absolute error was 0.33 eV (29% of the mean size) in rev-vdW-DF2, 0.49 (43%) in r²SCAN+rVV10, 0.33 (29%) in optB88-vdW and 0.29 (25%) in RPBE. In rev-vdW-DF2, all of them were too strong. RPBE's error is mostly that of NH₃ and two alkanes, which it binds too weakly or not at all. In rev-vdW-DF2, 7 differences between them of over 0.2 eV (0.61 on average) were 25% off, and 100% had the right sign. So rev-vdW-DF2 missed our pass mark (0.2 eV and 25%, with differences under 50% off and 85% right in sign). Trends between faces are barely tested. No measured case had a halogen, a precursor or a large ligand, or was on Mo or a compound.", "A random 75 early fragments were searched again, about three times as hard and from another seed. In rev-vdW-DF2 that found a state over 0.1 eV lower (3% of a mean formation energy) in 6 of them, by at most 0.8 eV. The larger ones among them had had about 50 to 65 starts on PET-MAD, where later ones have 112."], "first_starts_that_became_something_else_on_PET-MAD": {"cyclo[C(CCHC)CHCHCH]*": 1, "cyclo[C(CCH)CCHCHCH]*": 1, "cyclo[C(CHC)CCHCCH]* + H*": 1, "[C]1[CH][CH][CH]2[C]3[CH][C]132*": 1}, "formation_energy_eV": {"reaction": "7 CH4(g) → cyclo[C(CHC)CCHCHCH]* + 12 H2(g)", "rev-vdW-DF2": 6.74, "r²SCAN+rVV10": 7.6, "optB88-vdW": 7.0, "RPBE": 9.33, "range": "2.59 eV, 34% of their mean size (0.86 eV without RPBE)", "signs": "agree"}, "in_rev-vdW-DF2": {"bonded": "C to 3 Ru (×2); C to 1 Ru (×5)", "bonds_to_the_slab_Å": {"C1–Ru(s)": [2.0, 2.05, 2.07], "C2–Ru(s)": [2.22], "C4–Ru(s)": [2.21], "C5–Ru(s)": [2.05, 2.32, 2.48], "C6–Ru(s)": [2.13], "C8–Ru(s)": [2.38], "C10–Ru(s)": [2.31]}, "own_bonds_Å": {"C1–C2": 1.44, "C2–C4": 1.48, "C4–C5": 1.47, "C5–C6": 1.47, "C6–C8": 1.49, "C4–C10": 1.44, "C8–C10": 1.47}, "bader_charge_e": -1.06, "bader_charges_e": {"C1": -0.49, "C2": -0.08, "C4": -0.1, "C5": -0.29, "C6": -0.14, "C8": -0.13, "C10": -0.1}, "work_function_eV": {"clean": 5.3, "with_it": 4.6}, "d_band_centre_of_the_bonded_atoms_when_clean_eV": -1.46, "largest_move_of_a_slab_atom_Å": 0.18, "wavenumbers_cm-1": "113 170 232 262 346 376 415 445 507 554 576 597 676 694 728 772 790 840 892 922 976 1034 1097 1135 1170 1203 1255 1279 1371 3039 3057 3067 3092", "poses_and_their_eV_above_it_on_the_structures_mesh": [["C to 3 Ru; C to 1 Ru (×5); C to 2 Ru", -0.01], ["C to 3 Ru (×2); C to 1 Ru (×5)", 0.0], ["C to 3 Ru; C to 1 Ru (×5); C to 2 Ru", 0.06], ["C to 3 Ru; C to 1 Ru (×5); C to 2 Ru", 0.09], ["C to 3 Ru (×2); C to 1 Ru (×3)", 0.1]], "structure_Å": "C1 0.00 0.00 1.32; C2 0.56 1.08 2.10; H3 0.01 1.65 2.85; C4 2.03 1.01 2.09; C5 2.60 -0.29 1.66; C6 4.02 -0.30 2.03; H7 4.50 -1.11 2.58; C8 4.40 1.12 2.23; H9 5.25 1.41 2.85; C10 3.15 1.89 2.31; H11 3.09 2.90 2.71; Ru(s) -1.39 -0.81 0.13; Ru(s) 1.39 -0.94 0.13; Ru(s) 0.01 1.61 0.01; Ru(s) 2.70 1.61 0.06; Ru(s) 4.09 -0.81 -0.04; Ru(s) 5.40 1.50 0.11"}, "run_times": ["a search for a fragment's poses with the learned potential PET-MAD (75 atoms): 387 s on 16 vCPUs (AMD EPYC).", "relaxations with a learned potential, and not DFT (75 atoms): 22 s on one shared H100.", "rev-vdW-DF2 relaxation of a slab, 6 runs (64 to 75 atoms): 29 to 91 s each on 16 vCPUs (AMD EPYC).", "rev-vdW-DF2 single point on a slab, with a search for lower electronic states, 4 runs (64 to 75 atoms): 16 to 310 s each on 16 vCPUs (AMD EPYC).", "r²SCAN+rVV10 single point on a slab, with a search for lower electronic states, 2 runs (64 to 75 atoms): 130 to 153 s each on 16 vCPUs (AMD EPYC).", "optB88-vdW single point on a slab, with a search for lower electronic states, 2 runs (64 to 75 atoms): 32 to 44 s each on 16 vCPUs (AMD EPYC).", "RPBE single point on a slab, with a search for lower electronic states, 2 runs (64 to 75 atoms): 24 to 34 s each on 16 vCPUs (AMD EPYC).", "rev-vdW-DF2 force constants of an adsorbate by finite differences in the DFT code, 2 runs (75 atoms): 326 to 359 s each on 16 vCPUs (AMD EPYC)."]}